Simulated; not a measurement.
{"material": "amorphous Ta₂O₅", "defect": "As in place of Ta", "method": "These results are calculated by density functional theory, in the hybrid HSE06 unless a key names another functional. The film is modelled by 6 periodic cells, with no surface, which were chosen from 8 for a low energy and a wide gap. First the learned potential PET-MAD-S 1.6 quenched them from the melt at about 70 K/ps, with springs to keep hot anions from pairing. r²SCAN then aged each by keeping whichever of over 100 local disturbances lowered it, and r²SCAN+rVV10 relaxed it to zero stress. Plain r²SCAN then relaxed its atoms once more. Each site is a random Ta atom of a cell. The film only relaxes about the defect, and isn't melted or annealed with it, so an impurity that was there during growth may be bonded otherwise. Our plane-wave PAW DFT code relaxed each charge at fixed volume and spin, first in r²SCAN (500 eV) from distorted starts and from the neighbouring charges' structures, and then in HSE06 (450 eV) from the best of those, at Γ. Spin–orbit coupling and zero-point motion are left out. Charged cells have Kumagai and Oba's correction, and vertical levels that of Gake et al., both in our own code, with the film's dielectric constants from perturbation theory in r²SCAN, at Γ in one to three of its cells.", "known_error": "In our tests, mostly on vacancies, H and main-group guests in oxides and nitrides, a site's thermodynamic level in HSE06 moved by 0.05 eV in VASP at the same structures (root mean square), by 0.2 in a cell four times as large, and by 0.2 with 60% more starts, which moved a mean of six sites by 0.1. Most hardly moved, and a few by 1 eV or more. Those starts moved HSE06's vertical levels by 0.4 eV, and formation energies in both HSE06 and r²SCAN by 0.2, apart from two sites in Si₃N₄. Where we compared them, HSE06's gaps of such cells lay from about 1.5 eV under measured ones (SiO₂ and AlN) to about 1 over (Nb₂O₅), so whether a level near an edge is in a real film's gap isn't settled.", "check_against_measurements": "In HSE06, eleven vertical levels in amorphous oxides were 0.9 eV from measured absorption, photoemission and detrapping energies (root mean square), which misses our bar of 0.6, though an absorption also has the attraction that these leave out. The error in a change was 1.2 eV, against 2.1 for predicting none. HSE06's thermodynamic levels in two silicate glasses failed against redox potentials in melts: under 80% of pairs were in order, and changes were worse than predicting none. A melt compensates each charge and these cells don't, and the errors follow the defect's charge, by about 1 eV for each unit.", "definitions": "A level is the Fermi level at which two relaxed charges are equal in energy, whatever barrier lies between them. A vertical level keeps the atoms of its first charge, and has no attraction between electron and hole. Each method's edges are its own highest filled and lowest empty levels of the same cell with nothing added. They can be tail states, and they and the film's own traps can lie on the miscoordinated atoms that a fast quench leaves. U is the level at which a charge gains an electron less that at which it loses one. It is given only at sites where every carrier is on or beside the defect, and the spin on the As changes in both steps with no bond between anions made or broken, so its mean needn't be the difference of the mean levels. A carrier counts as spread if under about half of it lies in a sphere of 15 atoms' volume. So small a cell can't hold a shallow, hydrogen-like state. A state with no unpaired electron is spin-restricted. Each method has its own state of each charge, which is the lowest that it found, except that one with a spread carrier has to be 0.7 eV lower to count, and one with a carrier trapped elsewhere 0.5 eV. Charges that weren't tried can be lower, as the film itself can trap further carriers. A bond is any contact within 0.45 Å of the covalent radii's sum that no third atom bridges at over 80°. Formation energies have the Fermi level at the method's own valence edge, and exchange atoms with black As and bcc Ta. They leave out what the glass itself gained, where undoing the defect shows a gain. If the As held all the change, its formal valence would be the charge plus 5. An atom's spin or share is that in its Voronoi cell.", "charges_tried": ["+1", "0", "−1", "−2"], "site": "4 of 6", "place_angstrom": [10.33, 2.7, 5.2], "bonds_of_the_Ta_that_was_there_in_r2scan": "O at 1.84, O at 1.89, O at 1.89, O at 1.91, O at 2.12 Å", "the_host_cells_atoms_by_number_of_bonds_in_r2scan": {"O": {"2": 60, "3": 15}, "Ta": {"4": 1, "5": 14, "6": 14, "7": 1}}, "structure_before_relaxing_made_from_the_r2scan_host": {"lattice_angstrom": [[11.385, -0.149, 0.019], [-0.15, 11.592, -0.033], [0.018, -0.032, 11.585]], "positions_angstrom": {"O1": [10.08, 2.67, 7.03], "O2": [6.6, 0.81, 3.03], "O3": [1.36, 6.99, 7.25], "O4": [3.78, 0.42, 7.86], "O5": [0.48, 7.33, 9.8], "O6": [8.26, 4.22, 11.68], "O7": [0.49, 2.14, 9.58], "O8": [6.89, 9.37, 9.47], "O9": [7.6, 3.61, 7.08], "O10": [2.51, 10.36, 0.51], "O11": [4.69, 9.65, 7.81], "O12": [7.02, 8.35, 1.96], "O13": [11.04, 9.82, 5.12], "O14": [7.84, -1.3, 3.63], "O15": [6.18, 9.3, 5.57], "O16": [6.3, 3.47, 1.63], "O17": [4.39, 12.11, 4.33], "O18": [3.3, 6.65, 11.03], "O19": [7.62, 5.57, 5.23], "O20": [2.9, 8.93, 9.8], "O21": [3.16, 3.26, 3.51], "O22": [10.96, 4.2, 2.57], "O23": [5.86, 11.61, 6.14], "O24": [5.0, 9.76, 3.15], "O25": [5.49, 5.91, 6.39], "O26": [0.71, 3.21, 4.6], "O27": [2.99, 5.38, 8.45], "O28": [10.39, 6.23, 0.28], "O29": [1.05, 8.03, 0.74], "O30": [7.23, 1.32, 10.94], "O31": [9.91, 0.61, 10.91], "O32": [1.83, 5.92, 3.08], "O33": [3.13, 7.97, 2.15], "O34": [2.7, 1.44, 5.53], "O35": [10.83, 11.57, 8.2], "O36": [8.93, 3.02, 9.53], "O37": [5.44, 6.15, 1.56], "O38": [9.92, 4.56, 5.12], "O39": [10.57, 9.06, 7.38], "O40": [4.81, 8.71, 12.05], "O41": [4.74, -0.13, -0.85], "O42": [8.76, 2.34, 4.22], "O43": [1.4, 4.73, 10.34], "O44": [5.26, 4.44, 10.68], "O45": [5.44, 7.28, 4.06], "O46": [7.19, 8.03, 7.38], "O47": [10.53, 6.99, 5.65], "O48": [8.61, 5.39, 2.57], "O49": [8.7, 2.24, 1.59], "O50": [7.46, 10.57, 0.38], "O51": [10.63, 3.26, 0.09], "O52": [1.69, 3.47, 1.33], "O53": [5.51, 6.9, 9.08], "O54": [4.97, 2.94, 6.67], "O55": [10.93, 4.89, 8.23], "O56": [8.29, 5.77, 8.56], "O57": [1.56, 8.15, 4.63], "O58": [6.59, 11.63, 8.61], "O59": [1.82, 9.71, 7.11], "O60": [1.99, 11.42, 9.68], "O61": [3.05, 2.33, 10.8], "O62": [9.18, 7.98, 10.01], "O63": [1.12, 0.97, 0.16], "O64": [9.67, 8.7, 1.1], "O65": [7.14, 6.5, 11.04], "O66": [0.72, 9.73, 2.76], "O67": [3.63, 1.03, 1.75], "O68": [6.24, 3.42, 4.28], "O69": [1.26, 0.86, 3.19], "O70": [10.63, 0.6, 5.22], "O71": [8.32, 10.63, 6.8], "O72": [10.82, 6.96, 3.08], "O73": [11.19, 9.85, 10.6], "O74": [8.25, 7.74, 4.51], "O75": [9.77, 11.05, 2.4], "Ta76": [10.14, 10.75, 6.67], "Ta77": [4.39, 1.2, 6.33], "Ta78": [9.17, 4.08, 8.09], "Ta79": [6.02, 10.81, 4.24], "Ta80": [3.07, 0.58, 0.01], "Ta81": [1.41, 4.15, 3.03], "Ta82": [7.3, 2.46, 2.95], "Ta83": [11.18, 10.98, 3.55], "Ta84": [1.27, 3.03, 11.06], "Ta85": [6.26, 4.25, 5.96], "Ta86": [4.24, 5.78, 9.75], "Ta87": [8.92, 2.14, 11.29], "Ta88": [6.42, 4.98, 0.48], "Ta89": [9.8, 4.78, 1.17], "Ta90": [3.02, 1.44, 3.56], "Ta91": [6.43, 11.18, 10.41], "Ta92": [1.08, 5.91, 8.8], "Ta93": [5.16, 7.96, 2.25], "Ta94": [8.29, 9.75, 1.81], "Ta95": [1.19, 7.81, 2.8], "Ta96": [0.49, 8.29, 6.22], "Ta97": [10.72, 8.1, 11.14], "Ta98": [2.96, 10.22, 8.42], "Ta99": [6.54, 9.98, 7.49], "Ta100": [7.51, 7.32, 9.38], "Ta101": [2.94, 8.55, 11.71], "Ta102": [0.22, 0.26, 10.04], "Ta103": [6.63, 7.31, 5.51], "Ta104": [9.4, 6.22, 4.26], "As105": [10.33, 2.7, 5.2]}}, "gap_in_hse06_ev": 5.05, "gap_in_r2scan_ev": 3.94, "levels": [{"charges": "+1/0", "above_valence_edge_in_hse06_ev": 1.09, "below_conduction_edge_in_hse06_ev": 3.96, "above_valence_edge_in_r2scan_ev": 0.45, "notes_on_hse06": ["Here the spin changes on the atoms beside the As, and hardly on the As itself."]}, {"charges": "0/−1", "above_valence_edge_in_hse06_ev": 4.17, "below_conduction_edge_in_hse06_ev": 0.88, "above_valence_edge_in_r2scan_ev": 3.21}, {"charges": "−1/−2", "above_valence_edge_in_hse06_ev": 1.8, "below_conduction_edge_in_hse06_ev": 3.25, "above_valence_edge_in_r2scan_ev": 1.03}, {"charges": "0/−2", "above_valence_edge_in_hse06_ev": 2.98, "below_conduction_edge_in_hse06_ev": 2.07, "above_valence_edge_in_r2scan_ev": 2.12}], "vertical_levels": [{"from_charge": "+1", "to_charge": "0", "above_valence_edge_in_hse06_ev": 2.99, "below_conduction_edge_in_hse06_ev": 2.06}, {"from_charge": "−1", "to_charge": "0", "above_valence_edge_in_hse06_ev": 1.84, "below_conduction_edge_in_hse06_ev": 3.21}, {"from_charge": "−1", "to_charge": "−2", "above_valence_edge_in_hse06_ev": 4.56, "below_conduction_edge_in_hse06_ev": 0.49}, {"from_charge": "−2", "to_charge": "−1", "above_valence_edge_in_hse06_ev": 0.42, "below_conduction_edge_in_hse06_ev": 4.64}], "u_by_charge_in_hse06_ev": {"−1": -2.37}, "states_in_hse06": [{"charge": "+1", "unpaired_electrons": 1, "carriers": "on or beside the defect", "lowest_of_the_charges_tried_at_fermi_levels": "below 1.09 eV", "formation_energy_in_r2scan_ev": 5.82, "correction_included_in_hse06_ev": -0.02, "bonds_of_the_added_As": "O at 1.66, O at 1.68, O at 1.68, O at 1.73 Å", "atoms_with_most_spin": [{"atom": "O38", "spin": 0.8, "from_the_added_atom_angstrom": 2.8, "bonds": "Ta at 2.01, Ta at 2.34 Å"}, {"atom": "O47", "spin": 0.17, "from_the_added_atom_angstrom": 4.7, "bonds": "Ta at 1.89, Ta at 1.96 Å"}], "other_minima": [{"uncorrected_energy_over_this_in_hse06_ev": 0.1, "unpaired_electrons": 1, "carriers": "some trapped elsewhere in the film"}, {"uncorrected_energy_over_this_in_hse06_ev": 0.17, "unpaired_electrons": 1, "carriers": "some trapped elsewhere in the film"}, {"uncorrected_energy_over_this_in_hse06_ev": 0.51, "unpaired_electrons": 1, "carriers": "some trapped elsewhere in the film"}], "unpaired_electrons_tried_in_either_method": [1], "starts": {"HSE06": 4, "r²SCAN": 12}, "largest_force_ev_per_angstrom": 0.028, "relaxed_positions_of_atoms_that_moved_over_0.15_angstrom": {"O1": [9.97, 2.59, 6.85], "O2": [6.85, 0.87, 3.1], "O17": [4.54, 12.27, 4.27], "O19": [7.47, 5.59, 5.06], "O21": [2.96, 3.21, 3.7], "O26": [0.38, 3.16, 4.72], "O34": [2.7, 1.18, 5.51], "O36": [9.01, 3.11, 9.39], "O38": [9.68, 4.94, 5.75], "O42": [9.01, 2.59, 4.25], "O49": [8.76, 2.36, 1.51], "O52": [1.59, 3.42, 1.43], "Ta76": [10.15, 10.63, 6.75], "Ta78": [9.21, 4.18, 7.91], "Ta81": [1.25, 4.08, 3.1], "Ta82": [7.47, 2.54, 2.95], "Ta87": [8.93, 2.23, 11.16], "As105": [10.33, 2.3, 5.25]}}, {"charge": "0", "unpaired_electrons": 0, "lowest_of_the_charges_tried_at_fermi_levels": "above 1.09 eV and below 2.98 eV", "formation_energy_in_r2scan_ev": 6.27, "bonds_of_the_added_As": "O at 1.68, O at 1.68, O at 1.68, O at 1.68 Å", "other_minima": [{"uncorrected_energy_over_this_in_hse06_ev": 0.06, "unpaired_electrons": 0}], "unpaired_electrons_tried_in_either_method": [0], "starts": {"HSE06": 2, "r²SCAN": 15}, "largest_force_ev_per_angstrom": 0.014, "relaxed_positions_of_atoms_that_moved_over_0.15_angstrom": {"O1": [10.0, 2.71, 6.78], "O2": [6.73, 0.89, 3.15], "O21": [2.97, 3.22, 3.64], "O26": [0.43, 3.12, 4.62], "O38": [9.92, 4.72, 5.2], "O42": [8.99, 2.43, 4.2], "O70": [10.56, 0.39, 5.22], "As105": [10.22, 3.06, 5.15]}}, {"charge": "−1", "unpaired_electrons": 1, "carriers": "on or beside the defect", "formation_energy_in_r2scan_ev": 9.48, "correction_included_in_hse06_ev": 0.16, "bonds_of_the_added_As": "O at 1.73, O at 1.74, O at 1.86, O at 1.87 Å", "atoms_with_most_spin": [{"atom": "As105", "spin": 0.37}, {"atom": "O26", "spin": 0.23, "from_the_added_atom_angstrom": 1.9, "bonds": "As at 1.87, Ta at 1.93 Å"}, {"atom": "O42", "spin": 0.17, "from_the_added_atom_angstrom": 1.9, "bonds": "As at 1.86, Ta at 1.88 Å"}], "other_minima": [{"uncorrected_energy_over_this_in_hse06_ev": 0.07, "unpaired_electrons": 1}, {"uncorrected_energy_over_this_in_hse06_ev": 0.64, "unpaired_electrons": 1, "carriers": "some trapped elsewhere in the film"}], "unpaired_electrons_tried_in_either_method": [1], "starts": {"HSE06": 3, "r²SCAN": 21}, "largest_force_ev_per_angstrom": 0.034, "relaxed_positions_of_atoms_that_moved_over_0.15_angstrom": {"O1": [10.07, 2.83, 6.77], "O26": [0.72, 3.5, 4.75], "O42": [8.62, 2.56, 4.37], "O70": [10.55, 0.38, 5.25], "As105": [10.3, 2.99, 5.06]}}, {"charge": "−2", "unpaired_electrons": 0, "carriers": "on or beside the defect", "lowest_of_the_charges_tried_at_fermi_levels": "above 2.98 eV", "formation_energy_in_r2scan_ev": 10.5, "correction_included_in_hse06_ev": 0.38, "bonds_of_the_added_As": "O at 1.73, O at 1.75, O at 1.82 Å", "other_minima": [{"uncorrected_energy_over_this_in_hse06_ev": 0.96, "unpaired_electrons": 0}], "unpaired_electrons_tried_in_either_method": [0, 2], "starts": {"HSE06": 2, "r²SCAN": 41}, "largest_force_ev_per_angstrom": 0.042, "relaxed_positions_of_atoms_that_moved_over_0.15_angstrom": {"O1": [10.13, 2.61, 6.59], "O2": [6.71, 0.86, 3.23], "O6": [7.98, 3.96, 11.31], "O7": [0.44, 2.13, 9.73], "O9": [7.49, 3.35, 6.85], "O13": [11.39, 9.9, 5.23], "O16": [5.87, 3.43, 1.55], "O17": [4.22, 11.82, 4.42], "O18": [3.32, 6.74, 10.88], "O19": [9.22, 4.99, 5.85], "O21": [2.61, 3.42, 3.61], "O22": [10.24, 4.76, 2.83], "O25": [5.92, 5.71, 6.07], "O26": [0.31, 5.26, 4.8], "O27": [2.91, 5.17, 8.5], "O28": [10.19, 6.13, 0.27], "O32": [1.56, 5.87, 2.6], "O34": [2.78, 1.64, 5.59], "O36": [8.93, 2.77, 8.99], "O37": [5.26, 6.22, 1.47], "O38": [7.25, 3.93, 4.2], "O39": [10.87, 9.05, 7.48], "O42": [11.25, 2.58, 4.12], "O43": [1.26, 4.71, 10.44], "O47": [10.64, 7.31, 5.76], "O48": [7.85, 5.44, 1.73], "O49": [8.55, 2.71, 1.91], "O51": [10.32, 3.24, -0.03], "O52": [0.89, 3.47, 1.51], "O53": [5.5, 6.74, 8.81], "O54": [4.93, 2.96, 7.01], "O55": [10.95, 4.76, 8.15], "O56": [8.25, 5.64, 8.43], "O57": [1.73, 8.0, 4.6], "O59": [2.02, 9.76, 7.09], "O61": [2.92, 2.44, 11.08], "O62": [9.15, 7.85, 9.93], "O65": [6.97, 6.45, 10.87], "O66": [0.89, 9.73, 2.76], "O68": [5.11, 2.63, 4.53], "O69": [1.54, 0.75, 3.39], "O70": [10.48, 0.39, 5.23], "O71": [8.46, 10.48, 6.94], "O72": [10.81, 7.3, 3.14], "O74": [8.21, 7.05, 4.55], "O75": [9.9, 10.95, 2.47], "Ta76": [10.29, 10.65, 6.79], "Ta78": [9.22, 4.1, 7.48], "Ta81": [0.9, 4.18, 3.28], "Ta82": [6.98, 2.67, 2.83], "Ta83": [11.39, 10.93, 3.57], "Ta84": [1.11, 3.03, 11.23], "Ta85": [6.11, 3.87, 5.77], "Ta87": [8.82, 2.27, 10.71], "Ta89": [9.45, 4.67, 1.1], "Ta90": [3.19, 1.62, 3.66], "Ta96": [0.85, 8.34, 6.24], "Ta97": [10.65, 7.98, 11.08], "Ta98": [3.05, 10.36, 8.47], "Ta100": [7.49, 7.16, 9.21], "Ta104": [10.1, 6.07, 4.49], "As105": [9.83, 2.07, 4.96]}}]}